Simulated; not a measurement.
{"step": "Ti(CH3CH(CH2)CH3)Br3* → Ti(CH3C(CH2)CH3)Br3* + H*", "abbreviations": {"CH3CH(CH2)CH3": "isobutyl, C4H9"}, "face": "Al₃Ti(110)", "about": "Part of a network of reactions for the thermal atomic layer deposition of Al3Ti on itself. The slab was cut from the crystal at rev-vdW-DF2's lattice (a = 3.833, c = 8.610 Å), and is 8.1 Å thick, with its lowest 57% of atoms held and Al outermost. In rev-vdW-DF2 it had the lowest surface energy of 23 endings of 9 low-index faces that aren't polar, each in its smallest cell, at chemical potentials midway between those of the film's equilibria with its two neighbouring solids. In rev-vdW-DF2's tests of this slab with Cl, CO and an adatom, a finer k-mesh than the energies' moved an energy of adsorption by up to 0.03 eV (1.9%), a wider cell (where the site was the same) by 0.007 eV (0.5%), and more held layers by 0.07 eV (4.5%), where the percentages are of those energies' mean size.", "method": "Plane-wave PAW DFT in our DFT code. rev-vdW-DF2 made the structures and vibrations, from starts that learned potentials proposed, and r²SCAN+rVV10, optB88-vdW and RPBE are single points on those structures. optB88-vdW is close kin to rev-vdW-DF2, so their agreement shows little, and RPBE has no dispersion, so it binds large fragments too weakly. A star marks what is adsorbed. Each fragment is alone in its cell on a clean face, where a film that grows is crowded and rough. Energies are electronic, with no zero-point energy unless they say so. The slab is Al66Ti18, with its lowest 48 atoms held, in a cell of 1.40 nm² by 27.5 Å, with a dipole correction. Its k-mesh is 2×2 shifted for structures and 3×3 shifted for energies, which are extrapolated from a Gaussian smearing of 0.2 eV. Each energy had a search for lower electronic states. rev-vdW-DF2's also tested for a magnet, and the other methods have spin only where it found one. Wavenumbers are with the slab held still, so by the reduced mass the stretch of a bond to one of its atoms is too low, by up to about half where that atom is much the lighter. Reactants and products are each at their lowest found, and apart, from runs that aren't among those timed here. Atoms count as bonded within 1.22 times the sum of their covalent radii plus 0.1 Å, and hollows of different stacking aren't told apart.", "search": "The learned potential PET-MAD began 18 scans and 40 guesses with the bonds half made, and refined the lowest, which it also tried at 24 other places. Another learned potential climbed from 32 copies of the lowest tops. DFT tried 3 of the lowest paths, and a lower one may exist. Moves between sites and conformers are taken to be faster than the step. One calculator jumped between all these structures, which is the likely cause of any warning on its trajectory's energy.", "known_errors": ["Against 15 barriers of small molecules on Ru, Rh, Ir and NiAl, derived from measurements (three are those of functionals that match molecular beams, one of them RPBE), the mean absolute error was 0.41 eV (46% of the mean size) in rev-vdW-DF2, 0.50 (55%) in r²SCAN+rVV10, 0.35 (39%) in optB88-vdW and 0.16 (18%) in RPBE. On average rev-vdW-DF2 put the 7 from the gas 0.56 eV (77%) too low, the 5 splittings on the surface 0.29 eV (31%) too low and the 3 recombinations 0.28 eV (22%) too high. In rev-vdW-DF2, 29 differences between them of over 0.2 eV (0.87 on average) were 58% off, and 86% had the right sign. So rev-vdW-DF2 missed our pass mark (0.2 eV and 25%, with differences under 50% off and 85% right in sign). RPBE met it. Trends between faces are barely tested. No measured case had a halogen, a precursor or a large ligand, or was on Mo or a silicide.", "In all 26 whole reactions that were checked against tabulated enthalpies (of metal halides, carbonyls and RuO₄), all four methods put the way from the gaseous precursor to the film too far uphill, by a mean 1.6 to 1.9 eV a molecule (47% to 57% of the mean size). Their spread doesn't show this error, and how it's shared among the steps is unknown.", "A random 162 steps were searched again on PET-MAD alone, about three times as hard and from another seed. In rev-vdW-DF2 its top was over 0.1 eV lower (about 14% of a typical barrier) in 24, and that much higher in 11. Only 10 of the lower ones were converged saddles that lead to the products, and those were at most 0.5 eV lower.", "As a test of the program alone, VASP made r²SCAN+rVV10 single points on the same structures for 1099 steps of smaller fragments without spin. Its barriers differed from our DFT code's by a mean 0.004 eV (0.6% of their mean size), and by at most 0.03."], "outcome": "The top is a saddle that was converged on DFT's forces, with a negative curvature along its mode. DFT relaxations from its two sides gave the structures before and after it. Those could stop at 0.05 eV/Å, so either may be a shelf and no true minimum.", "top_above_the_reactants_eV": {"rev-vdW-DF2": 0.78, "r²SCAN+rVV10": 0.67, "optB88-vdW": 0.77, "RPBE": 0.76, "range": "0.11 eV, 15% of their mean size (0.11 eV without RPBE)"}, "reaction_energy_eV": {"rev-vdW-DF2": 0.44, "r²SCAN+rVV10": 0.46, "optB88-vdW": 0.44, "RPBE": 0.7, "range": "0.26 eV, 51% of their mean size (0.02 eV without RPBE)", "signs": "agree"}, "rates": {"about": "By transition-state theory, at kT/h over the highest in free energy of the top and the two sides, with no tunnelling, diffusion or count of equivalent paths. Where two fragments meet, a constant is per site, and is to be multiplied by both coverages. The adsorbate's atoms vibrate harmonically on a rigid slab, with imaginary modes and those under 50 cm⁻¹ raised to that, which understates the entropy of what is loosely bound.", "°C": [200, 300, 400], "forward": {"rev-vdW-DF2_zero_point_change_to_the_top_eV": -0.14, "rev-vdW-DF2_prefactor_over_the_top_at_300_°C_per_s": "6.8e+12", "log10_rate_constant_per_s": {"rev-vdW-DF2": [5.9, 7.2, 8.1], "r²SCAN+rVV10": [7.1, 8.2, 8.9], "optB88-vdW": [6.0, 7.3, 8.2], "RPBE": [6.1, 7.3, 8.2], "range": [1.2, 1.0, 0.8], "range_without_RPBE": [1.2, 1.0, 0.8]}}, "backward": {"rev-vdW-DF2_zero_point_change_to_the_top_eV": 0.03, "rev-vdW-DF2_prefactor_over_the_top_at_300_°C_per_s": "2.9e+13", "log10_rate_constant_per_s": {"rev-vdW-DF2": [9.4, 10.2, 10.7], "r²SCAN+rVV10": [10.8, 11.3, 11.7], "optB88-vdW": [9.6, 10.3, 10.8], "RPBE": [12.4, 12.6, 12.8], "range": [3.0, 2.4, 2.1], "range_without_RPBE": [1.4, 1.1, 1.0]}}}, "in_rev-vdW-DF2": {"apart": {"Ti(CH3CH(CH2)CH3)Br3*": "Ti to 4 Al and 1 Ti; Br to 1 Al (×3); C to 1 Al", "Ti(CH3C(CH2)CH3)Br3*": "Ti to 4 Al and 1 Ti; Br to 1 Al (×3); C to 1 Al (×2)", "H*": "H to 2 Al and 1 Ti"}, "along_the_path": {"before": {"eV_against_the_top_on_the_structures_mesh": -0.06, "parting_C8–H9_Å": 1.24, "bonded": "Ti to 4 Al and 1 Ti; Br to 1 Al (×3)"}, "top": {"eV_against_the_top_on_the_structures_mesh": 0.0, "parting_C8–H9_Å": 1.53, "bonded": "Ti to 4 Al and 1 Ti; Br to 1 Al (×3); H to 1 Al"}, "after": {"eV_against_the_top_on_the_structures_mesh": -0.44, "parting_C8–H9_Å": 2.99, "bonded": "Ti to 4 Al and 1 Ti; Br to 1 Al (×3); H to 1 Al"}}, "at_the_top": {"bonds_to_the_slab_Å": {"Ti1–Al(s)": [2.88, 3.07, 3.14, 3.18], "Ti1–Ti(s)": [3.03], "Br2–Al(s)": [2.49], "Br3–Al(s)": [2.51], "Br4–Al(s)": [2.49], "H9–Al(s)": [1.92]}, "own_bonds_Å": {"Ti1–Br2": 2.71, "Ti1–Br3": 2.67, "Ti1–Br4": 2.68, "Ti1–C5": 2.33, "Ti1–C8": 2.63, "C5–C8": 1.42, "Ti1–H9": 1.89, "C8–C10": 1.52, "C8–C14": 1.52}, "bader_charge_e": -1.42, "bader_charges_e": {"Ti1": 1.33, "Br2": -0.73, "Br3": -0.72, "Br4": -0.72, "C5": -0.24, "C8": -0.04, "C10": 0.02, "C14": 0.02}, "work_function_eV": {"clean": 4.3, "with_it": 4.19}, "d_band_centre_of_the_bonded_atoms_when_clean_eV": 1.23, "moment_of_the_cell_μB": 0.42, "largest_move_of_a_slab_atom_Å": 0.16, "wavenumbers_cm-1": "495i 27 38 47 82 88 91 96 109 118 120 126 150 157 182 192 203 231 237 258 391 399 411 587 698 756 817 880 916 946 1003 1018 1105 1237 1324 1346 1362 1400 1419 1424 1429 1448 1475 2922 2929 2974 2980 3042 3047 3048 3132", "structure_Å": "Ti1 0.00 0.00 1.79; Br2 1.93 1.82 2.36; Br3 -1.58 1.98 2.65; Br4 -2.12 -1.52 2.40; C5 0.52 -0.55 3.99; H6 1.01 0.32 4.41; H7 -0.43 -0.82 4.45; C8 1.32 -1.58 3.43; H9 1.16 -1.48 1.91; C10 0.87 -3.03 3.54; H11 -0.22 -3.14 3.50; H12 1.33 -3.66 2.76; H13 1.21 -3.41 4.52; C14 2.83 -1.44 3.47; H15 3.31 -2.14 2.77; H16 3.16 -1.71 4.48; H17 3.17 -0.42 3.25; Ti(s) -0.14 0.16 -1.24; Al(s) -1.53 -2.00 0.03; Al(s) 1.22 2.30 0.02; Al(s) 1.22 -1.95 0.05; Al(s) -1.53 2.26 0.15"}}, "notes": ["Past the top further bonds part, to give TiHBr3* + CH3C(CH2)CH3*, so the path doesn't end at the equation's products, and any backward rate follows only from detailed balance."], "doubts": ["Some of these results are doubtful; see the notes after them."], "notes_on_the_results": {"doubts": ["The top has a moment in r²SCAN+rVV10 that differs from rev-vdW-DF2's by over 2 μB, so that energy may include the slab's own magnetism."]}, "run_times": ["a search for a fragment's poses with the learned potential PET-MAD (101 atoms): 785 s on 16 vCPUs (AMD EPYC).", "a search for a step's saddles with the learned potential PET-MAD (101 atoms): 1,724 s on 16 vCPUs (AMD EPYC).", "rev-vdW-DF2 search for a saddle and its ends in our DFT code, with the learned potential PET-MAD choosing the steps, 2 runs (101 atoms): 730 to 800 s each on 16 vCPUs (AMD EPYC).", "rev-vdW-DF2 relaxation of a slab in our DFT code (84 atoms): 22 s on 16 vCPUs (AMD EPYC).", "rev-vdW-DF2 single point on a slab in our DFT code, with a search for lower electronic states, 2 runs (84 atoms): 15 to 220 s each on 16 vCPUs (AMD EPYC).", "r²SCAN+rVV10 single point on a slab in our DFT code, with a search for lower electronic states (84 atoms): 85 s on 16 vCPUs (AMD EPYC).", "optB88-vdW single point on a slab in our DFT code, with a search for lower electronic states (84 atoms): 29 s on 16 vCPUs (AMD EPYC).", "RPBE single point on a slab in our DFT code, with a search for lower electronic states (84 atoms): 21 s on 16 vCPUs (AMD EPYC).", "searches for saddles and their ends with a learned potential, and not DFT (101 atoms): 30 s on one shared H100.", "rev-vdW-DF2 single point on a slab in our DFT code, with a search for lower electronic states (101 atoms): 136 s on 32 vCPUs (Intel Xeon).", "r²SCAN+rVV10 single point on a slab in our DFT code, with a search for lower electronic states (101 atoms): 755 s on 32 vCPUs (Intel Xeon).", "optB88-vdW single point on a slab in our DFT code, with a search for lower electronic states (101 atoms): 127 s on 32 vCPUs (Intel Xeon).", "RPBE single point on a slab in our DFT code, with a search for lower electronic states (101 atoms): 119 s on 32 vCPUs (Intel Xeon).", "rev-vdW-DF2 force constants of an adsorbate by finite differences in our DFT code, 3 runs (101 atoms): 695 to 2,365 s each on 16 vCPUs (AMD EPYC, Intel Xeon)."]}